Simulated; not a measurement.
{"formula": "BaSrPdPt", "space_group": "Amm2", "property": "orbital make-up of the electronic states", "method": {"name": "r²SCAN, with Löwdin's projections of the states", "program": "our DFT code", "known_error": "In our tests on 61 crystals, our DFT code and VASP agreed within 0.05 eV on a centre and 1 point on a share nine times in ten, but another choice of orbitals often changes a share by 10 to 60% of itself, and typically moves a centre by 0.1 eV, or by 0.3 for an early metal's d and 0.7 for a metal's p."}, "notes": ["Our DFT code projects the states on free atoms' orbitals, made orthogonal by Löwdin's method, and our own script averages over energy, so counts and shares are approximate.", "A shell's centre is the mean energy of the middle 80% of its filled states, over all its element's atoms, and its marks are the means around their 10% and 90% points. Its count includes its share of the bonds, so a formally empty shell has one too.", "Energies are from the Fermi level, and states are counted down to −12 eV, or −17 for Ba 5p. A shell may have gaps between its marks, so its centre is a mean and needn't be a level. Weight in a distant band can pull a mark far out, and the centre too.", "Densities of states are of both spins, and are converged to about 5%, except beside narrow peaks and in dips. Those at the Fermi level are averaged over about 0.1 eV, so beside a steep edge they take in its tail.", "The rest of the states lies in shells that aren't named, such as most elements' outer s, or in no orbital, as between the atoms. Most metals' empty p shells aren't projected on, so their neighbours' counts and shares take in part of that weight.", "The empty d shells of Ba and Sr are projected on for the shares, and not for the counts.", "The d shells of Ba and Sr are wide enough to take in part of the neighbours' states, so their weight at the Fermi level can be too high.", "These states are calculated without spin–orbit coupling, which would split Ba 5p and Pt 5d."], "caution": "The crystal's structure or ground state is in some doubt; see the notes after the results.", "structure": {"cell": {"a": 4.598, "b": 4.307, "c": 11.438}, "sites": [["Ba", "2a", 0, 0, 0], ["Sr", "2b", 0.5, 0, 0.278], ["Pd", "2b", 0.5, 0, 0.5745], ["Pt", "2a", 0, 0, 0.7159]], "relaxed_in": "r²SCAN", "starting_structure": "a calculated one from the Alexandria database"}, "values": {"filled_shells": {"Ba 5p": {"electrons_per_atom": 6.0, "centre_eV": -13.33, "lower_mark_eV": -13.5, "upper_mark_eV": -13.0}, "Pd 4d": {"electrons_per_atom": 9.7, "centre_eV": -2.29, "lower_mark_eV": -3.2, "upper_mark_eV": -1.3}, "Pt 5d": {"electrons_per_atom": 9.5, "centre_eV": -2.28, "lower_mark_eV": -3.2, "upper_mark_eV": -1.2}}, "states_at_the_fermi_level_per_eV_per_atom": 0.094, "mean_states_per_eV_per_atom_in_ranges_from_the_fermi_level": {"−1.5 to 0 eV": 0.77, "−0.3 to 0 eV": 0.32, "0 to 0.3 eV": 0.098, "0 to 1.5 eV": 0.41}, "shares_at_the_fermi_level_percent": {"Ba 5d": 18, "Sr 4d": 16, "Pt 5d": 14, "Pd 4d": 14, "the rest": 38}, "states_at_the_fermi_level_per_eV_per_atom_of_its_element": {"Ba 5d": 0.069, "Sr 4d": 0.059, "Pd 4d": 0.052, "Pt 5d": 0.052}}, "ground_state": {"method": "r²SCAN", "program": "our DFT code", "energy_above_hull_meV_per_atom": 23, "magnetic_order": "none"}, "notes_on_the_results": {"notes": ["Within 1.5 eV of the Fermi level the density of states, per eV and atom and averaged over about 0.1 eV, is highest (2.17) at the lower end of that range. Within 1.5 eV of the Fermi level it is lowest (0.047) at +0.05 eV.", "The remaining notes are on the crystal's structure and ground state.", "The ground state's bands, in r²SCAN, touch or overlap only slightly, and that functional can close a real gap."]}, "run_times": {"this_property": ["Our DFT code, r²SCAN single point with density of states, 2 runs (4 atoms, 7×7×7 k-mesh, 3,584-point k-mesh for the density of states): 25 to 28 s each on 16 vCPUs (AMD EPYC).", "Of these, the runs added for the analysis of the shells (methods run: r²SCAN) used 6.7 vCPU-minutes.", "Of these, the runs added for the analysis of the Fermi level (methods run: r²SCAN) used 7.5 vCPU-minutes.", "A calculation may also rest on runs that weren't added for it."]}}